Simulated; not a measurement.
{"formula": "CsBe2ScF8", "space_group": "R-3", "property": "electric field gradients and quadrupole couplings", "method": {"name": "r²SCAN", "program": "dft", "known_error": "In our tests on 74 crystals, 83 quadrupole couplings of various elements lay typically 10% from the measured ones, and within 25% four times in five, though small ones can be far off."}, "notes": ["The gradients are for atoms at rest. Vzz is the tensor's principal value of largest size. A coupling is the size of eQVzz/h, for the isotope's tabulated quadrupole moment Q (Stone, IAEA, INDC(NDS)-0833, 2021). A site's number counts its element's sites in the structure's order.", "The remaining notes are on the crystal's structure and ground state.", "The gap of a halide in r²SCAN is typically 25 to 35% too narrow, by our tests."], "structure": {"cell": {"a": 5.025, "c": 25.48}, "sites": [["Cs", "3a", 0, 0, 0], ["Be", "6c", 0, 0, 0.2361], ["Sc", "3b", 0, 0, 0.5], ["F", "6c", 0, 0, 0.2943], ["F", "18f", 0.0214, 0.4028, 0.8797]], "relaxed_in": "r²SCAN", "starting_structure": "a calculated one from the Alexandria database"}, "values": {"sites": {"Cs": {"Vzz_1e21_V_per_m2": 10.7, "asymmetry": 0.0, "isotope": "133Cs", "quadrupole_coupling_size_MHz": 0.887, "highest_NQR_line_MHz": 0.19}, "Be": {"Vzz_1e21_V_per_m2": -0.4, "asymmetry": 0.0, "isotope": "9Be", "quadrupole_coupling_size_MHz": 0.513, "highest_NQR_line_MHz": 0.256}, "Sc": {"Vzz_1e21_V_per_m2": -0.42, "asymmetry": 0.0, "Vzz_axis": "along c", "isotope": "45Sc", "quadrupole_coupling_size_MHz": 2.24, "highest_NQR_line_MHz": 0.48}, "F1": {"Vzz_1e21_V_per_m2": 5.32, "asymmetry": 0.0}, "F2": {"Vzz_1e21_V_per_m2": 7.22, "asymmetry": 0.24}}}, "ground_state": {"method": "r²SCAN", "program": "dft", "energy_above_hull_meV_per_atom": 9, "magnetic_order": "none"}, "run_times": {"this_property": ["r²SCAN single point with electric field gradients (12 atoms, 242 k-points): 18 s on 4 vCPUs (Intel Xeon)."]}}